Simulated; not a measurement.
{"formula": "CaRh2O4", "space_group": "Pnma", "property": "Seebeck coefficient against doping and temperature", "of": {"carriers": "holes"}, "method": {"name": "Boltzmann equation at a constant relaxation time, on HSE06's bands with spin–orbit coupling, as our own script fitted them to its levels and r²SCAN's", "program": "The DFT code and BoltzTraP2 26.3.1", "known_error": "In our only tests with gaps over 1 eV in r²SCAN, on three oxides and TiCoSb, whose gaps reach 2.2 eV, it fell short of all 14 measured coefficients, typically by a third. Our checks add no k-points between the lines that a note describes, so a value can occasionally be off by several times what they show, above all where many bands cross near an edge, as in a supercell."}, "notes": ["Each mass is that of one parabolic band with as many holes and the same conductivity or Seebeck coefficient.", "The values without an axis are for grains of all orientations side by side.", "While one sign of carrier conducts, the coefficient depends on how the relaxation time changes with energy, and not on its length. The second set of values has scattering in proportion to the density of states, which in doped crystals missed measurements by more, nearly always falling short, and sometimes had the wrong sign.", "Doping only moves the Fermi level in the static crystal's bands, which is crude at 10²¹ per cm³. Phonon drag and polarons are left out, and whether the crystal can be so doped or so heated isn't calculated.", "The remaining notes are on the crystal's structure and ground state.", "In our tests on compounds of Rh, Ir, Pd, Pt or Au with oxygen or a halogen, the gap in r²SCAN was typically 30 to 50% narrower than HSE06's, which may itself be too wide."], "caution": "Some of these results are doubtful; see the notes after them.", "values": {"net_doping_per_cm3": [1e+18, 1e+19, 1e+20, 1e+21], "seebeck_coefficient_microvolt_per_K": {"300 K": [746, 548, 351, 168], "600 K": [825, 627, 429, 233], "900 K": [854, 656, 457, 259]}, "seebeck_coefficient_with_scattering_by_density_of_states_microvolt_per_K": {"300 K": [686, 488, 291, 109], "600 K": [782, 583, 386, 194], "900 K": [830, 632, 434, 238]}, "seebeck_coefficient_by_axis_microvolt_per_K": {"a": {"300 K": [754, 556, 361, 191], "600 K": [833, 634, 436, 239], "900 K": [852, 653, 454, 254]}, "b": {"300 K": [749, 551, 354, 164], "600 K": [820, 622, 424, 228], "900 K": [853, 655, 456, 258]}, "c": {"300 K": [738, 539, 343, 163], "600 K": [829, 630, 432, 238], "900 K": [857, 659, 460, 262]}}, "conductivity_over_relaxation_time_1e18_per_ohm_m_s": {"300 K": [0.0041, 0.041, 0.4, 3.5], "600 K": [0.0027, 0.027, 0.26, 2.5], "900 K": [0.002, 0.02, 0.2, 1.9]}, "conductivity_over_relaxation_time_by_axis_1e18_per_ohm_m_s": {"a": {"300 K": [0.0021, 0.021, 0.2, 1.8], "600 K": [0.0015, 0.015, 0.15, 1.4], "900 K": [0.0011, 0.011, 0.11, 1.1]}, "b": {"300 K": [0.0061, 0.061, 0.61, 5.4], "600 K": [0.0039, 0.039, 0.39, 3.6], "900 K": [0.0029, 0.029, 0.29, 2.7]}, "c": {"300 K": [0.004, 0.04, 0.39, 3.3], "600 K": [0.0026, 0.026, 0.26, 2.4], "900 K": [0.002, 0.02, 0.19, 1.9]}}, "fermi_level_below_the_valence_band_top_eV": {"300 K": [-0.17, -0.11, -0.04, 0.03], "600 K": [-0.39, -0.27, -0.15, -0.03], "900 K": [-0.64, -0.46, -0.28, -0.1]}, "conductivity_mass_in_electron_masses": {"300 K": [6.9, 6.9, 7.1, 8.1], "600 K": [11, 11, 11, 11], "900 K": [14, 14, 14, 15]}, "seebeck_mass_in_electron_masses": {"300 K": [7.1, 7.1, 7.1, 7.3], "600 K": [6.5, 6.5, 6.5, 6.4], "900 K": [5.4, 5.4, 5.4, 5.2]}, "highest_power_factor_over_relaxation_time_1e10_W_per_m_K2_s": {"300 K": 9.9, "600 K": 13, "900 K": 13}, "doping_at_that_power_factor_per_cm3": {"300 K": 1e+21, "600 K": 1e+21, "900 K": 1e+21}, "seebeck_coefficient_at_that_power_factor_microvolt_per_K": {"300 K": 168, "600 K": 233, "900 K": 259}, "gap_of_these_bands_eV": 2.76}, "structure": {"cell": {"a": 9.027, "b": 3.116, "c": 10.775}, "sites": [["Ca", "4c", 0.2348, 0.25, 0.161], ["Rh", "4c", 0.0529, 0.25, 0.3838], ["Rh", "4c", 0.0911, 0.25, 0.9019], ["O", "4c", 0.0878, 0.25, 0.5733], ["O", "4c", 0.307, 0.25, 0.8323], ["O", "4c", 0.3818, 0.25, 0.5275], ["O", "4c", 0.4597, 0.25, 0.2888]], "relaxed_in": "r²SCAN", "starting_structure": "a measured one from the Crystallography Open Database"}, "ground_state": {"method": "r²SCAN", "program": "dft", "energy_above_hull_meV_per_atom": 0, "magnetic_order": "none"}, "notes_on_the_results": {"notes": ["The holes are so heavy that they may hop rather than move in bands, which the calculation assumes.", "The bands are r²SCAN's, corrected by a fit to HSE06's own levels at 38 k-points. Near the edges the fit misses a point that is left out of it by about 4 meV, on average.", "The bands have a gap of 2.76 eV, against a gap of 1.23 eV in r²SCAN with spin–orbit coupling.", "Within 0.3 eV of their top, the valence bands have maxima at the zone-boundary point k = (0.5, 0, 0) (one valley, shared by 2 bands), at a point near k = (0, 0.25, 0) (2 valleys, 0.07 eV lower), at the zone-boundary point k = (0.5, 0, 0.5) (one valley, shared by 2 bands, 0.09 eV lower), at a point near k = (0, 0.26, 0.5) (2 valleys, 0.09 eV lower) and further off at other points. Here k is in the reciprocal axes of the conventional cell. Valleys with a barrier of under 15 meV between them count as one. Where two bands cross, the interpolation can make the crossing look like a valley.", "The sums count the calculated bands' states within 1.2 eV of the band edges, with BoltzTraP2's limit on the Fermi function's argument (fd._FD_XMAX) set to 60. For the second set, our script finds the mean squared velocity at each energy in bins of 0.005 meV, on up to eight randomly shifted k-meshes.", "BoltzTraP2 interpolated the bands from 214 k-points that symmetry leaves distinct, and misses further points near the edges by about 2 meV. The crystal's lattice planes lie up to 10.8 Å apart, so each k-point near a band edge was put on a line of 12 across the zone, at right angles to those planes. As a check, the sums were repeated with lines of half as many, and with a Fourier series that is smoother from one line to the next, each time with other random shifts. That changes the given tables of Seebeck coefficients and conductivities by 5% or less, with a coefficient's size taken as at least 86 μV/K and at most 500.", "The highest power factor is sought among the dopings of 10¹⁷ to 10²¹ per cm³ that give the coefficient the carriers' own sign, and leave the Fermi level within 0.5 eV of the gap. At 300, 600 and 900 K it is still rising at one of those limits."]}, "run_times": {"this_property": ["r²SCAN+SOC single point with band energies, 7 runs (28 atoms, 40 k-points): from 22 s (bands at 4 k-points) to 66 s (bands at 33 k-points) on 16 vCPUs, summing to 4.7 min.", "Gaussian-process model of a hybrid's correction to the bands, 3 runs: 1 to 2 s each on 4 vCPUs (AMD EPYC), summing to 5 s.", "HSE06+SOC single point with band energies, 5 runs (28 atoms, 12 k-points, bands at 6 k-points, light settings): 99 s to 2.8 min each on 32 vCPUs, summing to 11 min.", "r²SCAN+SOC single point with band energies, 3 runs (28 atoms, 40 k-points): from 42 s (bands at 48 k-points) to 2.5 min (bands at 49 k-points) on 16 vCPUs (Intel Xeon), summing to 5.0 min.", "BoltzTraP2, band interpolation and Boltzmann transport, 3 runs (28 atoms, 25 bands): from 26 s (137 irreducible k-points) to 30 s (214 irreducible k-points) on 4 vCPUs (AMD EPYC), summing to 83 s.", "BoltzTraP2, band interpolation and search for valleys (28 atoms, 25 bands, 75 irreducible k-points): 4 s on 4 vCPUs (AMD EPYC).", "Together these used 8.7 vCPU-hours."]}}